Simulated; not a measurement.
{"film": "amorphous InGaZnO₄ of low density (5.24 g/cm³)", "defect": "one added H", "method": "Plane-wave PAW DFT in VASP 6.6.1, with the potentials In_d, Ga_d_GW, Zn, O and H, at 450 eV, in a periodic amorphous cell of about 72 metal atoms, made self-consistent at the one k-point (¼, ¼, ¼). Each run begins with a rough one in PBEsol, which in a charged cell gives a BRMIX warning, as it starts from neutral atoms. Every run is a single point at a structure that r²SCAN relaxed in our DFT code, in a cell that a learned potential had quenched. A defect's structure is a minimum from a search about one site. It needn't be the lowest there, nor its charge the stable one. The cell has one defect for about 100 O, and a uniform background cancels any charge. Its O are matched to the perfect film's by the least movement, which also names any vacant site, and a distance from the defect is from the nearest of that site and its H. r²SCAN and LAK are meta-GGAs, and HSE06 is a screened hybrid. A quadrupole coupling, as NMR sees it, is C_Q = eQV_zz/h, where V_zz is the largest principal value in size of the electric field gradient at the nucleus, with the atoms at rest and no spin. η is that tensor's asymmetry, from 0 to 1, and near 1 the sign of C_Q means little. Q is 2.85783 for ²H, −25.58 for ¹⁷O, 772 for ¹¹⁵In, 107 for ⁷¹Ga and 122 for ⁶⁷Zn, in mb (Pyykkö, Mol. Phys. 116, 1328, 2018), the last good to 8%. The cores are frozen, so their polarisation is left out. The atoms described are any H, any hydroxyl's O, the nearest metal to any H on metal and, where electrons are trapped, the nearby metal or pair of metals whose spheres gain most s electrons in r²SCAN. Beside an H, those must also match the metals that hold the electrons in our DFT code. If that leaves no O or no metal, the most changed one is added, which is that within 4 Å whose 1s level the defect moves most, up or down. In, Ga and Zn count as bonded to O within 2.65, 2.35 and 2.5 Å, and to H within 2.45, 2.2 and 2.25, and H to O within 1.3.", "film's_making": "The film is modelled by 8 cubic, periodic and stoichiometric cells of 168 atoms, with no surface and no hydrogen of their own. A learned potential cooled each from a melt, at 10 K/ps from 1,900 to 700 K, in a swollen box that it then released, which left it less dense, with wider voids. r²SCAN relaxed the cells to zero pressure, though a cube keeps a shear stress of about 1 GPa, and aged them: it put a vacancy (neutral, and +2) or a proton at each O, or a hydride beside each metal atom, relaxed, undid that and relaxed again, and kept any form that was over 0.04 eV lower with no O–O or metal–metal bond. A wider search can still find lower ones. A sputtered or ALD film isn't made so, and its structure may differ.", "known_errors": "Against PySCF's r²SCAN with all electrons in 11 small molecules, the gradients at In, Ga and Zn were on average 10 to 12% too small with the usual potentials, and 2 to 4% with semicore ones, which free the next s and p shells. With either they were about 4% too small at O, and 3% too large at H. In four cells of amorphous InGaZnO₄, semicore potentials raised In's by 10%, Ga's by 9% and Zn's by 4%. No value here is corrected for that. In five defects' cells with the usual potentials, a cutoff of 600 eV or four k-points moved an element's in r²SCAN by under 1% on average. No larger cell was tried, and no second code has repeated a film.", "lab_check": "Against seven measured couplings of Zn, Ga and O in crystalline oxides and hydroxides, r²SCAN's median miss was 20%, which misses our bar of 15%, LAK's 20% and HSE06's 18%. r²SCAN's were 20 to 26% too small at three Ga, 43% at the one Zn, and up to 17% too large at three O. With semicore potentials, which we tried afterwards, its median miss was 18%. We found none at In or H, or in a film.", "series": "Quadrupole couplings: added H atoms in amorphous InGaZnO₄ of low density (5.24 g/cm³)", "cell": {"name": "cell 6, site 159", "atoms_with_no_defect": "In24 Ga24 Zn24 O96", "side_Å": 13.49, "film's_density_g/cm³": 5.24}, "charge": "−1", "hydrogen_is": "H on metal", "atoms_within_4_Å_of_the_defect_or_described_below,_by_their_numbers_in_this_cell,_xyz_in_Å": "H 168: 0.00 0.00 0.00; Ga 43: -0.17 1.51 -0.38; O 159: 1.98 -1.30 -0.37; Ga 46: 0.61 -2.41 0.11; O 135: -0.94 2.10 1.33; In 21: -2.52 0.61 0.73; O 163: -1.88 1.60 -1.11; O 76: -0.05 -2.19 1.82; O 160: 1.23 2.30 -1.27; O 154: -0.52 -2.65 -1.31; O 98: -2.90 -1.10 -0.33; Ga 28: -1.98 -1.64 -1.83; O 146: 0.71 0.55 3.37; O 131: -2.40 -0.46 2.51; O 74: -1.50 -0.56 -3.22; Ga 45: -1.66 -2.11 2.64; O 119: 1.55 -0.42 -3.41; In 5: 3.26 1.94 -0.84; O 149: 3.59 1.16 1.17; Zn 51: -1.87 1.46 -3.17", "about_this_form": ["This form came from a search for H on metal, which usually isn't the lowest at this charge: in r²SCAN a hydroxyl beside a metal–metal bond is often lower."], "nuclei": [{"nucleus": "²H of atom 168", "is": "an H on metal", "neighbours_(and_how_many_O_each_metal_has)": "Ga at 1.57 Å (3 O); nearest O at 2.40 and 2.65 Å", "C_Q_MHz": {"r²SCAN": 0.077, "LAK": 0.081, "HSE06": 0.078}, "η": {"r²SCAN": 0.02, "LAK": 0.02, "HSE06": 0.02}}, {"nucleus": "¹⁷O of atom 163", "is": "the most changed O within 4 Å", "neighbours_(and_how_many_O_each_metal_has)": "Ga at 1.86 Å (3 O), Zn at 2.06 Å (5 O), Zn at 2.16 Å (4 O), In at 2.19 Å (5 O)", "from_the_defect_Å": 2.7, "in_the_perfect_film": "Ga at 1.80 Å (4 O), Zn at 2.07 Å (5 O), In at 2.16 Å (5 O), Zn at 2.30 Å (4 O)", "moved_from_there_Å": 0.2, "in_the_perfect_film_in_r²SCAN": {"C_Q_MHz": 3.68, "η": 0.53}, "C_Q_MHz": {"r²SCAN": 4.69, "LAK": 4.46, "HSE06": 4.88}, "η": {"r²SCAN": 0.41, "LAK": 0.44, "HSE06": 0.38}}, {"nucleus": "⁷¹Ga of atom 43", "is": "the nearest metal to an H on metal", "neighbours": "O at 1.84, 1.86 and 1.96 Å; H at 1.57 Å; nearest metal In at 2.76 Å", "from_the_defect_Å": 1.57, "in_the_perfect_film": "O at 1.80, 1.82, 1.91 and 1.96 Å; nearest metal Zn at 2.72 Å", "moved_from_there_Å": 0.87, "in_the_perfect_film_in_r²SCAN": {"C_Q_MHz": -24.9, "η": 0.79}, "C_Q_MHz": {"r²SCAN": 25.8, "LAK": 25.7, "HSE06": 26.6}, "η": {"r²SCAN": 0.33, "LAK": 0.33, "HSE06": 0.32}}], "other_atoms_within_4_Å": {"columns": "the atom (and its neighbours), its distance from the defect in Å, C_Q in MHz in the perfect film in r²SCAN, the same here in r²SCAN, LAK and HSE06, and η here in r²SCAN", "rows": ["O 159 (In2Ga) 2.40 3.54 4.54 4.29 4.69 0.55", "Ga 46 (4 O) 2.49 12.6 13.8 14.0 14.4 0.32", "O 135 (In2GaZn) 2.65 2.45 2.44 2.39 2.54 0.19", "In 21 (5 O) 2.70 155 137 136 143 0.34", "O 76 (InGa2) 2.84 5.06 5.23 4.93 5.40 0.61", "O 160 (InGaZn, was In2GaZn) 2.91 -4.23 -3.21 -2.97 -3.43 0.58", "O 154 (Ga2Zn) 3.00 5.35 5.35 4.93 5.53 0.50", "O 98 (InGaZn) 3.12 4.48 4.46 4.06 4.67 0.17", "Ga 28 (4 O) 3.15 -14.2 -14.4 -14.4 -15.1 0.72", "O 146 (In3) 3.49 5.70 5.73 5.21 6.04 0.39", "O 131 (InGa2) 3.50 5.11 5.12 4.74 5.35 0.19", "O 74 (Ga2Zn) 3.60 5.17 5.22 4.82 5.41 0.66", "Ga 45 (4 O) 3.77 13.7 14.1 14.1 14.7 0.79", "O 119 (In2Ga) 3.77 5.43 5.36 4.88 5.64 0.49", "In 5 (5 O) 3.89 -124 -138 -136 -147 0.76", "O 149 (In3Zn) 3.95 -2.66 -2.59 -2.33 -2.82 0.77", "Zn 51 (5 O) 3.96 17.0 16.2 16.7 16.4 0.82"]}, "run_times": ["r²SCAN ground state, with core levels and field gradients, in VASP, 2 runs (168 to 169 atoms): 827 to 962 s each on 16 vCPUs (AMD EPYC).", "LAK ground state, with core levels and field gradients, in VASP (169 atoms): 999 s on 16 vCPUs (AMD EPYC).", "HSE06 ground state, with core levels and field gradients, in VASP (169 atoms): 3,053 s on 16 vCPUs (AMD EPYC)."]}